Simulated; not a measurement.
{"formula": "Nd5As2O10Cl", "space_group": "C2/m", "property": "relaxed structure and formation energy", "method": {"name": "r²SCAN", "program": "our DFT code", "known_error": "On compounds of trivalent lanthanides with 4f in the core in our tests, it missed measured volumes by 1.5% and five formation enthalpies by 0.1 eV per atom on average. Its competing phases and elements may have used one too. Put on one zero, their energies agreed within 0.13 meV per atom in nine of ten, but about one magnetic run in fifty ended in another state."}, "notes": ["The hull is built from a list of measured and predicted phases of these elements, in the same method. Most of those were relaxed by a learned potential and then loosely by DFT, which in a few left the potential's cell as it was.", "A label such as Nd1 counts that element's sites, in the structure's order.", "Our list of phases has no other structure of this formula, so none was compared.", "Nd is calculated as trivalent, with its 4f electrons held in the core, so their moment and levels are left out. Its PAW file is pslibrary's, regenerated with an added f projector that was set by agreement with VASP.", "Holding 4f in the core leaves false steps in formation energy from one lanthanide to the next. In our tests against measurement, and relative to La₂O₃, the sesquioxides in plain r²SCAN are bound too weakly by 0.4 eV for each Pr, 0.25 for Nd and 0.1 for Sm, and too strongly by up to 0.1 for Tb to Er and 0.2 for Tm. Gd's and Lu's, with 4f in the valence, are 0.15 and 0.2 too weak on that scale. The steps are smaller in alloys. The energy above the hull mostly cancels these steps. A frozen 4f shell overstates the lanthanides' contraction. In our r²SCAN tests against measured cells, insulators' volumes were typically 2% too large with Pr or Nd and 1 to 2% too small with Dy to Tm, against 0.5% too large with Y, La or Lu.", "The gap in r²SCAN is usually too narrow, but the 4f levels that are left out, above all Pr's and Tb's, can really lie inside a wide gap, and make the real one narrower still."], "caution": "Some of these results are doubtful; see the notes after them.", "values": {"formation_energy_eV_per_atom": -3.051, "energy_above_hull_meV_per_atom": 0, "band_gap_eV": 3.62, "gap_is_direct": false, "least_direct_gap_eV": 3.7, "density_g_per_cm3": 6.15, "volume_Å3_per_atom": 16.01, "magnetic_order_without_4f_moments": "none", "dimensions_of_bonding": 3, "is_polar": false, "nearest_neighbours_Å": {"As–O": 1.76, "Nd–O": 2.3, "O–Cl": 3.26}, "neighbours": {"Nd1": "8 O (4 at 2.44 and 4 at 2.53 Å) [NdO₈ cube]", "Nd2": "6 O (2 at 2.35, 2 at 2.37 and 2 at 2.53 Å) and 1 Cl at 3.42 Å", "Nd3": "6 O at 2.30 to 2.56 Å and 2 Cl at 3.41 Å", "As": "3 O (1 at 1.76 and 2 at 1.80 Å) [AsO₃ trigonal pyramid]", "O1": "1 As at 1.76 Å and 2 Nd at 2.35 and 2.56 Å", "O2": "4 Nd at 2.30 to 2.44 Å", "O3": "1 As at 1.80 Å and 3 Nd (1 at 2.50 and 2 at 2.53 Å)", "Cl": "4 O at 3.26 Å, 2 As at 3.26 Å and 6 Nd (4 at 3.41 and 2 at 3.42 Å)"}, "shortest_distances_of_other_pairs_Å": {"Nd–As": 3.36, "Nd–Nd": 3.7}, "lowest_mixture_of_other_formulas": [{"formula": "NdAsO3", "space_group": "P2_1/c", "share_of_atoms": 0.556, "formation_energy_eV_per_atom": -2.623, "structure_is_by_analogy": true}, {"formula": "Nd2O3", "space_group": "Ia-3", "share_of_atoms": 0.278, "formation_energy_eV_per_atom": -3.616, "structure_is_from": "the Materials Project"}, {"formula": "NdOCl", "space_group": "P4/nmm", "share_of_atoms": 0.167, "formation_energy_eV_per_atom": -3.391, "structure_is_from": "the Materials Project"}], "energy_above_that_mixture_meV_per_atom": -24}, "structure": {"cell": {"a": 12.483, "b": 5.695, "c": 9.069, "beta": 116.65}, "sites": [["Nd", "2a", 0, 0, 0], ["Nd", "4i", 0.2525, 0, 0.8703], ["Nd", "4i", 0.5015, 0, 0.2936], ["As", "4i", 0.2159, 0, 0.3911], ["O", "4i", 0.3587, 0, 0.3962], ["O", "8j", 0.1199, 0.2536, 0.9153], ["O", "8j", 0.1424, 0.2333, 0.2474], ["Cl", "2c", 0, 0, 0.5]], "relaxed_in": "r²SCAN", "before_relaxation": {"source": "a calculated one from the Materials Project", "space_group": "C2/m", "cell": {"a": 12.534, "b": 5.742, "c": 9.117, "beta": 116.25}, "sites": [["Nd", "2a", 0, 0, 0], ["Nd", "4i", 0.2536, 0, 0.8724], ["Nd", "4i", 0.4997, 0, 0.292], ["As", "4i", 0.2149, 0, 0.3926], ["O", "4i", 0.3602, 0, 0.3993], ["O", "8j", 0.1205, 0.2536, 0.9158], ["O", "8j", 0.1413, 0.2356, 0.2467], ["Cl", "2c", 0, 0, 0.5]]}}, "notes_on_the_results": {"notes": ["A learned potential took the relaxation's first steps, and DFT finished it. Its relaxation looked for no distortion of lower symmetry, except any that an order of spins or orbitals brings. A separate calculation of its harmonic phonons, in the same method, gave an imaginary mode. That may mean that the crystal would distort at 0 K. These values are for the structure as given.", "Through its 8 O, Nd1 shares edges with 10 Nd and 2 As. Through its 6 O and 1 Cl, Nd2 shares edges with 9 Nd, and corners with 3 Nd and 2 As. Through its 6 O and 2 Cl, Nd3 shares a face with 1 Nd, edges with 6 Nd, and corners with 6 Nd and 4 As. Through its 3 O, As shares an edge with 1 Nd, and corners with 6 Nd.", "The formation energy is relative to double hcp Nd, black As (not its usual form), O₂ molecules and Cl₂ molecules.", "The relaxed crystal is itself among the listed phases, one from the Materials Project, and the Materials Project or the COD lists a sample in its space group.", "No moments survive from a start with parallel spins.", "The band gap is indirect, from the zone-boundary point k = (0.5, 0.5, 0) to Γ. The least direct gap lies at Γ. Here k is in the reciprocal axes of the conventional cell."]}, "run_times": {"relaxation_and_ground_state": ["The learned potential PET-OMat, first guess at the structure, which DFT may not use (18 atoms): 17 s on 4 vCPUs (AMD EPYC).", "Our DFT code, r²SCAN single point (18 atoms, 36 k-points, spin-polarised): 12 s on 4 vCPUs (AMD EPYC).", "Our DFT code, r²SCAN single point (18 atoms, 160 k-points): 7 s on 16 vCPUs (AMD EPYC).", "Our DFT code, r²SCAN relaxation (18 atoms, 36 k-points, 8 steps): 8 s on 16 vCPUs (AMD EPYC).", "Our DFT code, r²SCAN single point with band energies (18 atoms, 36 k-points, bands at 78 k-points): 12 s on 16 vCPUs (AMD EPYC).", "Our DFT code, r²SCAN single point with band energies (18 atoms, 36 k-points, bands at 27 k-points): 11 s on 4 vCPUs (AMD EPYC).", "Together these used 9.9 vCPU-minutes."]}}